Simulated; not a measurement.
{"formula": "Ba2PdO4", "space_group": "I4/mmm", "property": "electric field gradients and quadrupole couplings", "method": {"name": "r²SCAN", "program": "dft", "known_error": "In our tests on 74 crystals, none a known magnet or with a U, 83 quadrupole couplings lay typically 10% from the measured ones, but small ones can be far off, and in four salts with nearly degenerate d orbitals Fe's Mössbauer splittings were mostly 1.6 to 3 times too large."}, "notes": ["The gradients are for atoms at rest. Vzz is the tensor's principal value of largest size. A coupling is the size of eQVzz/h, for the isotope's tabulated quadrupole moment Q (Stone, IAEA, INDC(NDS)-0833, 2021). A site's number counts its element's sites in the structure's order.", "The remaining notes are on the crystal's structure and ground state.", "Without a U, r²SCAN can turn an insulating oxide or halide with moments into a metal.", "r²SCAN can give a metal moments that are too large, or that the real one lacks, and can choose the wrong order."], "caution": "Some of these results are doubtful; see the notes after them.", "structure": {"cell": {"a": 4.07, "c": 13.164}, "sites": [["Ba", "4e", 0, 0, 0.3573], ["Pd", "2a", 0, 0, 0], ["O", "4c", 0, 0.5, 0], ["O", "4e", 0, 0, 0.1544]], "relaxed_in": "r²SCAN", "starting_structure": "a calculated one from the Alexandria database"}, "values": {"sites": {"Ba": {"Vzz_1e21_V_per_m2": -1.56, "asymmetry": 0.0, "isotope": "137Ba", "quadrupole_coupling_size_MHz": 8.93, "highest_NQR_line_MHz": 4.46}, "Pd": {"Vzz_1e21_V_per_m2": null}, "O1": {"Vzz_1e21_V_per_m2": 19.8, "asymmetry": 0.01, "Vzz_axis": "at right angles to c (towards a neighbouring Pd)", "isotope": "17O", "quadrupole_coupling_size_MHz": 12.3, "highest_NQR_line_MHz": 3.68}, "O2": {"Vzz_1e21_V_per_m2": 11.8, "asymmetry": 0.0, "Vzz_axis": "along c (towards a neighbouring Pd)", "isotope": "17O", "quadrupole_coupling_size_MHz": 7.33, "highest_NQR_line_MHz": 2.2}}}, "ground_state": {"method": "r²SCAN", "program": "dft", "energy_above_hull_meV_per_atom": 46, "magnetic_order": "ferromagnetic", "kind_of_order_is_decided_in_this_method": false}, "notes_on_the_results": {"notes": ["The run for the nuclei lost most of the crystal's weak moments, so its values aren't those of the magnetic state.", "In 10²¹ V/m², Vzz comes out as −4.52 (asymmetry 0.00) at Pd. That isn't given as a value, since it's what is left of large parts that cancel, on which our codes have disagreed.", "By Löwdin's projections, O1's p orbital along the axis of Vzz holds 1.34 electrons, and the two across it 1.78 each on average; O2's p orbital along the axis of Vzz holds 1.44 electrons, and the two across it 1.74 each on average. These counts move charge from anions to cations, so they compare only between sites with like neighbours, and to about 0.03 electron. In our tests such counts followed large changes of a gradient, but not always those of about 10%.", "At Ba, a coarser mesh of k-points may change the gradient by up to a quarter, or by 0.04 × 10²¹ V/m² where it is small.", "The remaining notes are on the crystal's structure and ground state.", "The magnetic order is undecided, since the lowest states are too close to rank with confidence."]}, "run_times": {"this_property": ["r²SCAN single point with electric field gradients, 2 runs (7 atoms, spin-polarised): 24 s (1,728 k-points) and 73 s (4,000 k-points) on 16 vCPUs (AMD EPYC).", "r²SCAN single point (7 atoms, 784 k-points, spin-polarised): 44 s on 4 vCPUs (AMD EPYC).", "Together these used 29 vCPU-minutes."]}}